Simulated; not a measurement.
{"formula": "Rb2NaInI4", "space_group": "P2/m", "property": "Bader charges", "method": {"name": "r²SCAN+rVV10, with Bader's analysis of the density", "program": "our DFT code", "known_error": "In our tests on over 100 crystals, our DFT code's and VASP's mean charges of an element differed by 0.01 e in the median, and by about 0.3 e at most, in perchlorates, where our DFT code's match a calculation with all the electrons."}, "notes": ["A Bader charge is not an oxidation state: in a salt it's usually smaller, and in an alloy it also counts how the atoms share the space.", "Our own script averages the atoms' charges, and gives any maximum of the density on a bond between two like atoms of a non-metal or metalloid to those atoms.", "The values leave out spin–orbit coupling.", "The remaining notes are on the crystal's structure and ground state.", "The gap of a halide in r²SCAN+rVV10 is typically 25 to 35% too narrow, by our tests."], "values": {"mean_charges_e": {"Rb": 0.82, "Na": 0.88, "In": 0.63, "I": -0.78}, "mean_basin_volumes_Å3": {"Rb": 30.2, "Na": 11.2, "In": 32.5, "I": 59.1}}, "structure": {"cell": {"a": 8.558, "b": 4.914, "c": 8.619, "beta": 109.07}, "sites": [["Rb", "1a", 0, 0, 0], ["Rb", "1f", 0, 0.5, 0.5], ["Na", "1e", 0.5, 0.5, 0], ["In", "1g", 0.5, 0, 0.5], ["I", "2m", 0.2783, 0, 0.7702], ["I", "2n", 0.2723, 0.5, 0.2446]], "relaxed_in": "r²SCAN+rVV10", "starting_structure": "a calculated one from the Alexandria database"}, "ground_state": {"method": "r²SCAN+rVV10", "program": "our DFT code", "energy_above_hull_meV_per_atom": 38, "magnetic_order": "none"}, "run_times": {"this_property": ["Our DFT code, r²SCAN+rVV10 single point with Bader charges (8 atoms, 120 k-points): 56 s on 4 vCPUs (Intel Xeon)."]}}